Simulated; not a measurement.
{"formula": "GaGeAsSe", "space_group": "P3m1", "property": "piezoelectric response", "method": {"name": "r²SCAN+rVV10, from the Berry phases and stresses of strained cells, the Born charges and the vibrations at Γ, at 0 K, with the response to a field in r²SCAN", "program": "dft", "known_error": "In our tests of r²SCAN on three crystals like wurtzite, d₃₃ was 2 to 20% from the measured one, and a soft crystal's coefficients, or those whose electrons' and atoms' parts largely cancel, can be much further off."}, "notes": ["The coefficients are the independent ones of one domain, in Voigt's notation, with x along a and y in the plane of a and b. e is for a held strain, and d for a free crystal. Both change sign in the inverted crystal."], "caution": "Some of these results are doubtful; see the notes after them.", "values": {"largest_longitudinal_e_C_per_m2": 0.16, "largest_longitudinal_d_pC_per_N": 2.1, "largest_shear_d_pC_per_N": 3.7, "size_of_hydrostatic_d_pC_per_N": 1.3, "largest_longitudinal_g_mV_m_per_N": 21.4, "largest_thickness_coupling_k2_percent": 0.3, "largest_shear_thickness_coupling_k2_percent": 0.2, "largest_clamped_film_e31f_C_per_m2": 0.14, "largest_harvesting_figure_GPa": 0.25, "e_C_per_m2": {"e15": 0.05, "e22": 0.1, "e31": 0.14, "e33": 0.01}, "d_pC_per_N": {"d15": 3.2, "d22": 0.9, "d31": 1.0, "d33": -0.7}, "elastic_constants_GPa": {"C11": 118, "C12": 26.8, "C13": 14.1, "C33": 26.3, "C44": 10.8, "C14": -6.2}}, "structure": {"cell": {"a": 3.777, "c": 7.911}, "sites": [["Ga", "1a", 0, 0, 0], ["Ge", "1a", 0, 0, 0.3064], ["As", "1b", "1/3", "2/3", 0.4479], ["Se", "1c", "2/3", "1/3", 0.857]], "relaxed_in": "r²SCAN+rVV10", "starting_structure": "a calculated one from the Alexandria database"}, "ground_state": {"method": "r²SCAN+rVV10", "program": "dft", "energy_above_hull_meV_per_atom": 29, "magnetic_order": "none"}, "notes_on_the_results": {"notes": ["The longitudinal e is largest in size along (x, y, z) = (0.00, 0.91, 0.41), at +0.16 C/m². Of that, +0.42 comes from the electrons with the atoms held, and −0.26 from the atoms' shifts, to which the vibration at 211 cm⁻¹ (52% Ga and 47% Se, by kinetic energy) gives −0.46.", "A plate's most nearly longitudinal thickness vibration has a coupling k² of up to 0.3%, with the plate's normal along (x, y, z) = (0.00, 0.68, 0.74). Along it, the static permittivity with the cell held is 9.7, and the stiffness against stretching is 56 GPa. A shear thickness vibration's k² is up to 0.2%, with the normal along a. Its motion is along (x, y, z) = (0.00, 0.99, −0.17), with an e of 0.11 C/m² in size and a stiffness at zero field of 46.8 GPa. The static permittivity along that normal is 12.0.", "In a film that its substrate holds in the plane, the transverse coefficient e₃₁,f, which is the charge on its faces for a stretch in the plane, is up to 0.14 C/m² in size, with the film's normal along (x, y, z) = (0.00, −0.65, 0.76). With that normal, e₃₁,f is +0.14 C/m² for a stretch along (x, y, z) = (1.00, 0.00, 0.00), against −0.04 for one across that. Of the +0.14, +0.21 comes from the electrons with the atoms held, and −0.07 from the atoms' shifts, to which the vibration at 250 cm⁻¹ (41% Ga, 23% As, 22% Se and 13% Ge, by kinetic energy) gives −0.04. The harvesting figure e₃₁,f²/ε is up to 0.25 GPa, with the normal along c, where e₃₁,f is 0.13 C/m² in size and the film's relative permittivity is 7.8.", "In size, the largest longitudinal d is 2.1 pC/N, along (x, y, z) = (0.00, 0.89, 0.46). The largest voltage coefficient g of a plate with electrodes on its faces, which is d over the free crystal's permittivity, both along its normal, is 21.4 mV m/N, along (x, y, z) = (0.00, 0.86, 0.51). The largest shear coefficient of any cut is 3.7 pC/N in size, with the field along a, and the shear in a plane that contains the field. The hydrostatic coefficient, which is the polarisation that an equal pressure on all sides gives, is 1.3 pC/N in size. For a field along the polar axis, in whichever sense gives the larger result, the least of the three principal strain coefficients is −0.7 pC/N. That is no further from zero than its error of 0.8 pC/N, so its sign isn't settled.", "The electrons' and the atoms' parts largely cancel, so e and the figures that follow from it are rough.", "The remaining notes are on the crystal's structure and ground state.", "At its size, the gap in r²SCAN+rVV10 is typically 20 to 40% too narrow, by our tests, and can be under half the real one."]}, "run_times": {"this_property": ["r²SCAN+rVV10 finite-difference Γ-point phonons with their ground state (4 atoms, 243 k-points): 14 s on 16 vCPUs (AMD EPYC).", "r²SCAN DFPT permittivity and Born charges with their ground state (4 atoms, 243 k-points, 576-point k-mesh for the density and further k-points of its own for the field's response): 51 s on 4 vCPUs (AMD EPYC).", "r²SCAN+rVV10 single point with Berry-phase polarisation, 5 runs (4 atoms, 864 k-points): 15 to 30 s each on 4 vCPUs (AMD EPYC), summing to 2.0 min.", "Together these used 15 vCPU-minutes."]}}